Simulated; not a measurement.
{"formula": "Al2Mo3O12", "space_group": "Pbcn", "property": "point defect", "of": {"defect": "Mo on Al's site"}, "method": {"name": "r²SCAN supercell at one k-point, searched from several starting structures in PBEsol, relaxed in VASP, given its energies by single points in our DFT code, corrected for its size, and set against HSE06's band edges", "program": "VASP 6.6.1 for the supercells' structures, with our DFT code for their energies, our DFT code for the band edges and the permittivity, our DFT code for the search for higher spins, and pydefect 0.10.1 for the correction", "known_error": "This sort of defect wasn't checked systematically, but donors' levels deeper than 0.1 eV were 0.4 eV from measured ones on average, and anion vacancies' 0.6 eV; formation energies were 0.5 eV off for Schottky and Frenkel pairs, nearly all in halides, and a like calculation of neutral oxygen vacancies was 0.8 eV off. All those tests but the oxygen vacancies' had VASP's energies for the supercells, and not our DFT code's. For those energies the cells weren't relaxed again in our DFT code, which would usually change the energies only slightly. A capture's relaxation and emission peak are more sensitive to that."}, "notes": ["Charges from +3 to −3 were calculated, in a supercell of 68 atoms whose images lie 9.0 Å apart. There, at one mean-value k-point, away from Γ, VASP relaxed 25 defect structures with PBEsol, and then, with r²SCAN, the best at each charge that the defect held. A relaxation stops, often at its first step in the second functional, once it is predicted to gain under 4 meV more in the first or 8 meV in the second, and that gain is counted. One that runs out of steps may have up to 50 meV left. The size correction (after Kumagai and Oba) uses a static permittivity of 6.3 to 6.7 by axis.", "The remaining notes are on the crystal's structure and ground state.", "In a wide-gap oxide of Ti, V, Nb, Ta, Mo or W, the gap in r²SCAN is typically 0 to 15% below the measured edge of absorption, by our tests."], "caution": "Some of these results are doubtful; see the notes after them.", "values": {"host_band_gap_eV": 5.28, "stable_charges": [3, 2, 1, 0, -1, -2], "transition_levels": [{"charges": "+3/+2", "above_valence_band_eV": 1.24, "below_conduction_band_eV": 4.04}, {"charges": "+2/+1", "above_valence_band_eV": 2.1, "below_conduction_band_eV": 3.18}, {"charges": "+1/0", "above_valence_band_eV": 2.92, "below_conduction_band_eV": 2.36}, {"charges": "0/-1", "above_valence_band_eV": 4.81, "below_conduction_band_eV": 0.47}, {"charges": "-1/-2", "above_valence_band_eV": 5.23, "below_conduction_band_eV": 0.05}], "formation_energy_with_fermi_level_at_valence_band_top_eV": {"+3": -5.43, "+2": -4.19, "+1": -2.09, "0": 0.83, "-1": 5.64, "-2": 10.88, "-3": 16.55}, "formation_energy_with_fermi_level_in_mid_gap_eV": 0.55, "growth_for_these_energies": {"favours_the_defect": "most", "chemical_potentials_from_elements_at_0_K_eV": {"Mo": -2.27, "Al": -5.19}, "in_equilibrium_with": ["solid Al₂O₃ from the Materials Project", "solid Mo₄O₁₁ from OQMD"]}, "opposite_growth": {"chemical_potentials_from_elements_at_0_K_eV": {"Mo": -5.14, "Al": -6.62}, "in_equilibrium_with": ["O₂ gas at 1000 K and 1 bar", "solid Al₂O₃ from the Materials Project"], "adds_to_formation_energy_eV": 1.43}, "unpaired_electrons": {"+3": 0, "+2": 1, "+1": 2, "0": 3, "-1": 2, "-2": 1}, "capture_of_a_carrier": {"charge_before": 0, "captures": "hole", "zero_phonon_line_eV": 2.92, "relaxation_energy_eV": 0.53, "mean_phonon_energy_meV": 103, "huang_rhys_factor": null, "classical_barrier_to_nonradiative_capture_eV": null, "emission_peak_if_radiative_eV": 2.39, "emission_width_at_300_K_eV": 0.56}}, "structure": {"cell": {"a": 12.541, "b": 9.048, "c": 9.13}, "sites": [["Al", "8d", 0.1195, 0.2502, 0.0356], ["Mo", "4c", 0, 0.5242, 0.25], ["Mo", "8d", 0.1452, 0.1019, 0.3799], ["O", "8d", 0.0208, 0.1796, 0.4239], ["O", "8d", 0.0628, 0.3652, 0.8825], ["O", "8d", 0.0965, 0.4102, 0.1667], ["O", "8d", 0.1401, 0.0906, 0.9069], ["O", "8d", 0.1722, 0.1365, 0.1935], ["O", "8d", 0.2439, 0.1802, 0.4929]], "relaxed_in": "r²SCAN", "starting_structure": "a calculated one from the Materials Project"}, "ground_state": {"method": "r²SCAN", "program": "our DFT code", "energy_above_hull_meV_per_atom": 0, "magnetic_order": "none"}, "notes_on_the_results": {"notes": ["Aligned by the mean electrostatic potential, HSE06's valence-band top lies 0.72 eV below r²SCAN's, and its conduction-band bottom 0.35 eV above r²SCAN's, whose gap is 4.21 eV with the supercell's settings. Unless it is said below, a deep level stays put while those edges move, so its depth changes by that edge's shift.", "The formation energies and levels are from single points in our DFT code with r²SCAN, at the same k-point, on the structures that VASP relaxed: the perfect cell's and the defect's at charges of +3, +2, +1, 0, −1, −2 and −3. The elements' energies are our DFT code's too, as the chemical potentials are. The structures, the spins, the orbitals that decide which states count and the relaxation that follows a capture are VASP's. So are r²SCAN's own gap and band edges above, and the energy by which the perfect crystal traps a carrier, which therefore compares only roughly with the energies here.", "At a charge of +3, it has 6 O at 1.83 to 1.94 Å, where Al had 6 O at 1.87 to 1.91 Å. At a charge of +2, with one unpaired electron and 74% of the atoms' spin on one Mo, it has 6 O at 1.85 to 1.96 Å, where Al had 6 O at 1.87 to 1.91 Å. At a charge of +1, with two unpaired electrons and 75% of the atoms' spin on one Mo, it has 6 O at 1.93 to 2.02 Å, where Al had 6 O at 1.87 to 1.91 Å. At a charge of 0, with three unpaired electrons and 71% of the atoms' spin on one Mo, it has 6 O at 1.99 to 2.03 Å, where Al had 6 O at 1.87 to 1.91 Å. At a charge of −1, with two unpaired electrons and 76% of the atoms' spin on one Mo, it has 6 O at 1.98 to 2.01 Å, where Al had 6 O at 1.87 to 1.91 Å.", "Where a closed shell's last filled and first empty orbitals lay close in energy and were at least partly localised, our DFT code relaxed it in r²SCAN both without spin and as a triplet. For the charge of −3, where they lay 0.19 eV apart, the triplet puts an electron into the conduction band, and so isn't counted as a state of the defect; its total energy is 0.03 eV higher than the closed shell's. With the true, wider gap the defect might hold such a triplet, so the spin at −3 is unsure in r²SCAN. No state with opposed spins and no net moment was sought.", "At a charge of 0 the defect can capture a hole from the valence-band top, which frees 2.92 eV. The atoms then move, by 0.9 amu^½ Å in mass-weighted distance, and give 0.53 eV to phonons, so the emission peaks at 2.39 eV. Of that relaxation, 0.30 eV is the correction for the cell's size, mostly for the ions' polarisation beyond it. The motion and its forces are only those within the cell. By the forces that set off that motion, the phonons' mean energy is 103 meV. That makes the band 0.55 eV wide at half its height in the cold, and 0.56 eV at 300 K. The classical barrier to capture and the Huang–Rhys factor are too sensitive to the small forces that were left on the initial structure to be given. Any error in HSE06's gap passes into these energies. Stiff modes rule the phonons' mean energy, so a Huang–Rhys factor made from it would be a lower bound. The hole is taken from its band's edge, though by this method it first traps itself in this crystal, by 0.45 eV, which would lower the zero-phonon line by as much. In our tests in GaN, this method's emission peaks were 0.15 to 0.9 eV too low.", "Where Mo has a partly filled d or f shell, its levels are less sure, since r²SCAN misplaces such a shell. That near the conduction-band bottom, and at so high a charge, (−1/−2) may not lie in the gap at all, given the error of the correction for the cell's size.", "O₂ is taken as no richer than at 1000 K and 1 bar, and all else is at 0 K. With the Fermi level less than 2.10 eV above the valence-band top its energy is below zero, so it would form until it had pushed the Fermi level back.", "At a charge of −3, where it isn't stable, the last carriers may be the band's own, which only so small a cell holds near the defect. The size correction reaches 2.3 eV, so the energy at a charge of +3 is less sure. The level (−1/−2) lies inside r²SCAN's own conduction band, and would leave the gap if it moved with that edge to HSE06's. By this method, the last electron at a charge of −1 and −2 is bound hardly more deeply, if at all, than one that traps itself in the perfect crystal, which gains 0.88 eV with its self-interaction avoided. So it may belong or pass to the host, and those charges may not be stable. Its structure at a charge of −2 isn't described here, and may differ by bonds that are broken or made. Each charge's spin was chosen in PBEsol, unless a triplet was run as above, and at a k-point that splits degenerate levels, so a higher one may be the true one. Only the nearest neighbours are listed, so longer bonds may be left out. In such a compound of Mo, HSE06's gap may be too wide as well as too narrow, and the levels' depths err with it. The edges' error also passes into the formation energies of charged states, and of those with a shallow or localised carrier."]}, "run_times": {"this_property": ["Our DFT code, r²SCAN single point, 9 runs (68 atoms): from 22 s (1 k-point, charged cell) to 1.8 min (1 k-point, spin-polarised, charged cell) on 4 vCPUs (Intel Xeon), summing to 7.3 min.", "Our DFT code, HSE06 single point with band energies (68 atoms, 4 k-points, bands at 2 k-points): 4.0 min on 32 vCPUs (AMD EPYC).", "Our DFT code, r²SCAN single point with band energies (68 atoms, 24 k-points, bands at 4 k-points): 24 s on 16 vCPUs (AMD EPYC).", "Our DFT code, r²SCAN DFPT Γ-point phonons, permittivity and Born charges with their ground state (68 atoms, 8 k-points, further k-points of its own for the field's response): 5.5 min on 16 vCPUs (AMD EPYC).", "pydefect, finite-size charge corrections, 31 runs: 2 to 4 s each on 4 vCPUs, summing to 84 s.", "Our DFT code, r²SCAN relaxation of a supercell's atoms, to compare its spins, 2 runs (68 atoms, 1 k-point): 81 s (3 steps) and 8.0 min (spin-polarised, 7 steps) on 4 vCPUs (Intel Xeon).", "Its runs, timed or not, include those on the perfect crystal, and any on an element, but not those behind its hull of competing phases."]}}